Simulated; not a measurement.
{"material": "amorphous Sn₄₆Ga₃₅Zn₁₉ oxide", "nominal_atomic_percent": {"Ga": 13.28, "O": 62.05, "Sn": 17.46, "Zn": 7.21}, "how_its_cells_were_made": "The learned potential PET-MAD-S 1.6 cooled 6 melts of about 102 atoms (starting temperature 3200 to 3800 K) at 71 to 84 K/ps, with its pressure corrected to DFT's, to 45% of their starting temperature, and then to 300 K in a few ps. VASP, in r²SCAN+rVV10 without spin, then relaxed each glass's atoms and volume at 0 K. Springs kept the hot anions from pairing. So fast a quench leaves more disorder than a real glass has, and the composition may really crystallise or unmix.", "cell": "Number 6 of 6. One cell's values scatter about the glass's.", "atoms_in_the_cell": {"Ga": 14, "O": 64, "Sn": 18, "Zn": 7}, "structure": {"method": "A learned potential's quench, last relaxed in r²SCAN+rVV10 by our DFT code.", "cubic_cell_side_angstrom": 10.748, "positions_angstrom": {"Ga": [[9.13, 5.05, 9.84], [1.69, 6.6, 10.07], [1.75, 0.02, 4.16], [1.03, 7.99, 2.44], [6.77, 9.81, 10.07], [5.93, 7.2, 0.77], [9.62, 8.15, 9.29], [3.17, 9.94, 6.83], [7.5, 3.33, 3.96], [7.01, 7.44, 8.44], [8.52, 2.0, 0.14], [8.86, 5.88, 5.37], [0.67, 4.38, 1.35], [6.61, 0.52, 2.38]], "O": [[2.16, 4.91, 0.28], [4.93, 10.52, 2.13], [9.85, 5.14, 3.93], [3.96, 2.59, 5.01], [6.95, 7.49, 6.53], [10.36, 3.92, 6.41], [1.93, 4.35, 5.16], [8.74, 1.42, 9.17], [7.6, 7.2, 1.28], [6.91, 1.82, 1.1], [0.66, 1.48, 5.02], [4.9, 5.16, 6.18], [9.98, 7.98, 2.07], [1.56, 6.77, 6.68], [4.38, 8.53, 7.12], [9.15, 2.47, 3.92], [3.85, 4.96, 3.19], [9.54, 1.04, 1.31], [3.19, 3.59, 8.27], [8.2, 7.13, 4.16], [5.74, 8.21, 9.94], [8.9, 1.35, 6.52], [4.55, 7.67, 1.9], [3.9, 10.45, 4.84], [8.4, 6.73, 9.46], [3.51, 7.38, 4.58], [8.36, 4.16, 8.17], [8.1, 3.82, 0.08], [5.1, 5.51, 0.57], [4.44, 2.75, 1.62], [2.26, 9.29, 3.0], [8.0, 10.33, 3.46], [10.66, 9.19, 8.1], [5.79, 8.31, 4.32], [9.97, 5.41, 0.94], [1.66, 10.73, 0.53], [3.26, 6.56, 9.21], [1.59, 9.84, 5.86], [7.9, 9.15, 8.71], [0.74, 1.47, 8.52], [10.13, 9.43, 10.55], [4.0, 0.83, 7.16], [2.47, 1.23, 2.85], [0.05, 4.08, 8.99], [6.68, 10.5, 6.04], [9.63, 6.8, 6.72], [1.55, 6.14, 2.71], [0.62, 2.76, 0.42], [0.5, 7.69, 4.4], [6.0, 5.88, 8.42], [10.69, 10.52, 3.22], [3.28, 1.64, 10.06], [6.4, 1.81, 3.92], [2.08, 7.62, 0.79], [6.07, 0.4, 9.1], [0.12, 6.68, 9.27], [5.92, 2.51, 7.08], [9.36, 9.52, 5.63], [1.18, 3.45, 2.84], [7.57, 4.5, 5.46], [2.62, 9.68, 8.66], [5.56, 3.45, 9.67], [7.23, 4.51, 2.56], [7.41, 9.97, 1.0]], "Sn": [[6.6, 4.38, 7.25], [8.79, 6.19, 2.42], [0.14, 3.41, 4.57], [9.32, 9.83, 1.68], [4.2, 9.06, 3.34], [6.13, 3.69, 0.92], [4.75, 1.86, 8.74], [9.73, 2.61, 7.85], [3.33, 6.07, 1.64], [7.54, 8.89, 5.04], [9.53, 0.61, 4.72], [5.26, 1.13, 5.53], [0.94, 10.38, 9.48], [1.76, 2.92, 9.56], [5.02, 7.13, 5.88], [3.28, 3.07, 3.21], [0.22, 8.37, 6.28], [1.88, 6.28, 4.73]], "Zn": [[3.39, 3.87, 6.36], [7.7, 0.26, 7.72], [4.41, 5.06, 9.32], [0.26, 5.54, 7.53], [3.47, 0.74, 1.1], [0.72, 1.26, 1.7], [3.93, 8.31, 9.03]]}}, "density": {"method": "The volume that VASP's r²SCAN+rVV10 gave after the learned potential's quench.", "known_error": "It was 4% from the measured density (root mean square) in 45 oxide glasses and dense films.", "g_per_cm3": 6.14}, "thermal_conductivity": {"method": "Calculated by the harmonic theory of Allen and Feldman, in r²SCAN+rVV10 without spin, by our plane-wave PAW DFT code. That relaxed the cell's atoms again at its volume, to 0.003 eV/Å, and found its force constants by perturbation theory, at 500 eV and Γ. They were interpolated to 4×4×4 wavevectors, with the long-ranged forces of the Born charges. A mode's diffusivity sums its couplings to the others by the heat flux, and we gave that sum's delta function a Gaussian's standard deviation of 1 meV, which is four spacings of the lower half of the modes. The modes have Bose–Einstein statistics, and the structure is frozen at every temperature. Anharmonicity, the long free paths of sound waves, any electrons' heat and a film's interfaces are left out.", "known_error": "It usually reads low, and it failed its check on films. For about 55 bulk oxide glasses at room temperature, it gave a median 0.8 of the measured value, and 0.65 to 1.1 for eight in ten. About a quarter of those were measured as diffusivities, which we multiplied by our own heat capacities. For 19 oxide and nitride films the median was 0.8 too, but that range was 0.5 to 1.6, and it predicted the changes between one laboratory's films no better than assuming none. In–Zn and In–Ga–Zn oxides read 0.45 to 0.75, and no oxide of Hf or Zr could be checked. Other temperatures are nearly unchecked, and the cold values can be much lower still, as Si₃N₄'s was at 100 K.", "at_300_k_w_per_m_k": 0.894, "along_x_y_and_z_at_300_k_w_per_m_k": [0.855, 0.933, 0.893], "by_temperature_w_per_m_k": {"100 K": 0.489, "150 K": 0.654, "200 K": 0.765, "250 K": 0.841, "300 K": 0.894, "400 K": 0.959, "500 K": 0.994, "600 K": 1.02}}, "dielectric_response": {"method": "Perturbation theory in r²SCAN+rVV10 by our DFT code, on a shifted 2×2×2 mesh, with the ions' part from the harmonic modes at Γ. One soft mode can dominate that part in a cell.", "known_error": "These weren't themselves checked against measurements. In 356 oxide cells both constants were a median 2% above those of a method in VASP, whose static constant erred by about 25% against measured oxides. That one was 1.6 to 1.8 times too high for five of nine films with much La or Zr, and only 0.4 to 0.6 of the four highest measured constants, those of Nb₂O₅, SrTa₂O₆, LaLuO₃ and a bismuth borate.", "electronic_dielectric_constant": 4.1, "static_dielectric_constant": 12.9, "mean_born_charges_e": {"Ga": 3.05, "O": -2.05, "Sn": 4.07, "Zn": 2.23}}, "run_times": ["r²SCAN+rVV10 relaxation, perturbation theory with a field and Allen–Feldman sums in our DFT code (103 atoms): 745 s on 16 vCPUs (AMD EPYC)."]}